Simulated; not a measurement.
{"formula": "GeP2S6", "space_group": "R3", "property": "infrared spectrum", "method": {"name": "r²SCAN+rVV10, from the harmonic vibrations at Γ and the Born charges, with the response to a field in r²SCAN", "program": "dft", "known_error": "In our tests of r²SCAN on 200 measured infrared and Raman lines of 41 crystals, half of the frequencies were within 1.6% and nine in ten within 7%, soft ones worst, but no intensity was compared with a measurement."}, "notes": ["By symmetry, the optical modes are 8A + 8E, seen in both Raman and infrared spectra.", "Only a few kinds of bond are examined in naming a mode's motion, so it may also stretch others.", "The lines are at their harmonic, transverse frequencies. Stability away from Γ wasn't calculated. Intensities are areas, averaged over directions and for a mole of the formula as it's written. A relative one has the largest as 100. Brackets give the direction of the field that is absorbed. Only the main shares of the kinetic energy are given.", "The remaining notes are on the crystal's structure and ground state.", "The gap in r²SCAN+rVV10 is typically 20 to 30% too narrow, by our tests."], "values": {"infrared_active_lines": 16, "strongest_line_cm-1": 560, "its_intensity_km_per_mol": 1378, "total_intensity_km_per_mol": 3371, "highest_polar_longitudinal_frequency_cm-1": 587, "lines": [{"frequency_cm-1": 98, "symmetry": "E (⊥ c)", "relative_intensity": 0, "raman_active": true, "kinetic_energy": "S 92%"}, {"frequency_cm-1": 136, "symmetry": "A (∥ c)", "relative_intensity": 1, "raman_active": true, "kinetic_energy": "S 52%, Ge 35%"}, {"frequency_cm-1": 138, "symmetry": "E (⊥ c)", "relative_intensity": 45, "raman_active": true, "kinetic_energy": "S 67%, Ge 31%"}, {"frequency_cm-1": 160, "symmetry": "A (∥ c)", "relative_intensity": 0, "raman_active": true, "kinetic_energy": "S 99%"}, {"frequency_cm-1": 170, "symmetry": "A (∥ c)", "relative_intensity": 0, "raman_active": true, "kinetic_energy": "S 52%, P 31%, Ge 17%"}, {"frequency_cm-1": 179, "symmetry": "E (⊥ c)", "relative_intensity": 17, "raman_active": true, "kinetic_energy": "S 46%, Ge 41%"}, {"frequency_cm-1": 211, "symmetry": "E (⊥ c)", "relative_intensity": 0, "raman_active": true, "kinetic_energy": "S 84%"}, {"frequency_cm-1": 263, "symmetry": "A (∥ c)", "relative_intensity": 0, "raman_active": true, "kinetic_energy": "S 96%"}, {"frequency_cm-1": 272, "symmetry": "E (⊥ c)", "relative_intensity": 20, "raman_active": true, "kinetic_energy": "S 85%"}, {"frequency_cm-1": 278, "symmetry": "E (⊥ c)", "relative_intensity": 15, "raman_active": true, "kinetic_energy": "S 86%"}, {"frequency_cm-1": 328, "symmetry": "A (∥ c)", "relative_intensity": 10, "raman_active": true, "kinetic_energy": "S 68%, Ge 22%"}, {"frequency_cm-1": 381, "symmetry": "A (∥ c)", "relative_intensity": 0, "raman_active": true, "kinetic_energy": "S 83%, P 17%"}, {"frequency_cm-1": 451, "symmetry": "A (∥ c)", "relative_intensity": 4, "raman_active": true, "kinetic_energy": "S 70%, P 27%", "motion": "stretches P–S"}, {"frequency_cm-1": 551, "symmetry": "A (∥ c)", "relative_intensity": 0, "raman_active": true, "kinetic_energy": "P 79%, S 21%"}, {"frequency_cm-1": 556, "symmetry": "E (⊥ c)", "relative_intensity": 32, "raman_active": true, "kinetic_energy": "P 60%, S 40%", "motion": "stretches P–S"}, {"frequency_cm-1": 560, "symmetry": "E (⊥ c)", "relative_intensity": 100, "raman_active": true, "kinetic_energy": "P 59%, S 40%", "motion": "stretches P–S"}]}, "structure": {"cell": {"a": 5.881, "c": 19.144}, "sites": [["Ge", "3a", 0, 0, 0], ["P", "3a", 0, 0, 0.2755], ["P", "3a", 0, 0, 0.39], ["S", "9b", 0.0113, 0.3548, 0.7497], ["S", "9b", 0.0129, 0.6565, 0.5833]], "relaxed_in": "r²SCAN+rVV10", "starting_structure": "a calculated one from the Alexandria database"}, "ground_state": {"method": "r²SCAN+rVV10", "program": "dft", "energy_above_hull_meV_per_atom": 14, "magnetic_order": "none"}, "notes_on_the_results": {"notes": ["The Born charges, as means over directions and each element's atoms, are 3.95 for Ge, 2.22 for P and −1.40 for S. A line's dipole needn't follow from the mean Born charges, since their principal values run from 2.63 to 4.61 for Ge, from 0.62 to 3.03 for P and from −2.40 to −0.54 for S."]}, "run_times": {"this_property": ["r²SCAN+rVV10 finite-difference Γ-point phonons with their ground state (9 atoms, 128 k-points): 81 s on 16 vCPUs (Intel Xeon).", "r²SCAN DFPT permittivity and Born charges with their ground state (9 atoms, 128 k-points, further k-points of its own for the field's response): 14 s on 16 vCPUs (AMD EPYC).", "Together these used 25 vCPU-minutes."]}}